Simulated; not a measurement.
{"formula": "CaNiIrSi2", "space_group": "I-4m2", "property": "electric field gradients and quadrupole couplings", "method": {"name": "r²SCAN", "program": "our DFT code", "known_error": "These runs use our DFT code's usual PAW data, as the ground state did."}, "notes": ["The gradients are for atoms at rest. Vzz is the tensor's principal value of largest size. A coupling is the size of eQVzz/h, for the isotope's tabulated quadrupole moment Q (Stone, IAEA, INDC(NDS)-0833, 2021).", "Spin–orbit coupling is left out, which can move the gradients at and beside Ir. In our tests it moved some heavy elements' by next to nothing, and Bi's in Bi₂Se₃ by over half.", "The gradients are those of the magnetic state, whose order, uneven filling of the orbitals or slight distortion can give a site a gradient or an asymmetry that the structure's symmetry forbids. Where it makes a site's atoms differ, the largest is given. An NQR line leaves out the hyperfine field of that order, which would split it."], "caution": "Some of these results are doubtful; see the notes after them.", "structure": {"cell": {"a": 3.985, "c": 10.04}, "sites": [["Ca", "2a", 0, 0, 0], ["Ni", "2c", 0, 0.5, 0.25], ["Ir", "2d", 0, 0.5, 0.75], ["Si", "4e", 0, 0, 0.3748]], "relaxed_in": "r²SCAN", "starting_structure": "a calculated one, made by putting other elements into a structure from the Materials Project or the Crystallography Open Database and relaxing it with the learned potential PET-OMat"}, "values": {"sites": {"Ca": {"Vzz_1e21_V_per_m2": -1.33, "asymmetry": 0.01, "isotope": "43Ca", "quadrupole_coupling_size_MHz": 1.31, "highest_NQR_line_MHz": 0.28}, "Ni": {"Vzz_1e21_V_per_m2": -2.7, "asymmetry": 0.07, "isotope": "61Ni", "quadrupole_coupling_size_MHz": 10.6, "highest_NQR_line_MHz": 5.3}, "Ir": {"Vzz_1e21_V_per_m2": -8.4, "asymmetry": 0.02, "Vzz_axis": "along c", "isotope": "191Ir", "quadrupole_coupling_size_MHz": 166, "highest_NQR_line_MHz": 82.9}, "Si": {"Vzz_1e21_V_per_m2": -1.92, "asymmetry": 0.19}}}, "ground_state": {"method": "r²SCAN", "program": "our DFT code", "energy_above_hull_meV_per_atom": 21, "magnetic_order": "antiferromagnetic", "kind_of_order_is_decided_in_this_method": false}, "notes_on_the_results": {"notes": ["By Löwdin's projections in our DFT code, Ir's d orbitals hold 8.14 electrons, and dxy + dx²−y² − (dxz + dyz)/2 − dz² is −0.11, with z along the axis of Vzz. These counts move charge from anions to cations, so they compare only between sites with like neighbours, and to about 0.03 electron. A positive imbalance makes Vzz more positive, but uneven p orbitals, which aren't counted, often outweigh it.", "The gradient at Ir is less sure than the known error says.", "The gradient at Ni is less sure than the known error says. In our repeats of gradients over 0.3 × 10²¹ V/m² that passed our other checks, our DFT code's and VASP's sizes differed by over a quarter at 17 of 48 sites of Ni, against 4% of the sites of most other elements.", "At Ca, Ni and Si, a coarser mesh of k-points may change the gradient by up to a quarter, or by 0.04 × 10²¹ V/m² where it is small.", "The remaining notes are on the crystal's structure and ground state.", "The magnetic order is undecided, since the lowest states are too close to rank with confidence. DFT often gives a metal weak moments that the real one lacks, so this one's may not be real."]}, "run_times": {"this_property": ["Our DFT code, r²SCAN single point with electric field gradients (10 atoms, 2,430 k-points, spin-polarised): 1.9 min on 16 vCPUs (Intel Xeon).", "Our DFT code, r²SCAN single point with electric field gradients on a coarser k-mesh as a check (10 atoms, 1,152 k-points, spin-polarised): 5.3 min on 4 vCPUs (Intel Xeon).", "Our DFT code, r²SCAN single point (10 atoms, 600 k-points, spin-polarised): 54 s on 16 vCPUs (AMD EPYC).", "Together these used 67 vCPU-minutes."]}}